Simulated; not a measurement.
{"formula": "CsRbPdH2", "space_group": "R3m", "property": "refractive index and optical absorption", "method": {"name": "r²SCAN+rVV10 by independent particles, moved to HSE06's gap, without excitons, local fields, phonons or spin–orbit coupling", "program": "dft", "known_error": "In our tests on 54 crystals with direct gaps over 1.2 eV, it missed the refractive index measured below the gap by 3% on average, while Abbe numbers were about a quarter too high, and absorption near the edge was often only half the measured."}, "notes": ["The onsets share the error of HSE06's gap. In our tests on nine compounds of Pd, Pt or Ir without moments, none an oxide, fluoride or chloride, HSE06 missed the measured gap by 0.3 eV on average, either way.", "Coordinates of k are in the reciprocal axes of the conventional cell.", "The remaining notes are on the crystal's structure and ground state.", "The gap in r²SCAN+rVV10 is typically 20 to 30% too narrow, by our tests."], "structure": {"cell": {"a": 5.318, "c": 18.25}, "sites": [["Cs", "3a", 0, 0, 0], ["Rb", "3a", 0, 0, 0.4962], ["Pd", "3a", 0, 0, 0.7444], ["H", "3a", 0, 0, 0.6516], ["H", "3a", 0, 0, 0.8355]], "relaxed_in": "r²SCAN+rVV10", "starting_structure": "a calculated one from the Open Quantum Materials Database"}, "values": {"refractive_index_at_long_wavelengths": 1.91, "electronic_permittivity": 3.63, "refractive_index_at_589_nm": 2.08, "refractive_index_at_589_nm_by_polarisation": {"across c": 2.18, "along c": 1.87}, "birefringence_at_long_wavelengths": 0.169, "birefringence_at_589_nm": 0.315, "abbe_number": 4.7, "onset_of_direct_absorption_at_1_per_μm_eV": 2.86, "onset_above_band_gap_eV": 0.15, "onset_of_direct_absorption_at_10_per_μm_eV": 2.9, "direct_absorption_at_589_nm_per_μm": 0, "efficiency_of_an_ideal_solar_cell_0.5_μm_thick_by_direct_absorption_percent": 5.9}, "ground_state": {"method": "r²SCAN+rVV10", "program": "dft", "energy_above_hull_meV_per_atom": 28, "magnetic_order": "none"}, "notes_on_the_results": {"notes": ["Every transition is moved up by 0.65 eV, which makes the least direct gap 2.86 eV, as in HSE06. The band gap in HSE06 is 2.71 eV, and without phonons nothing is absorbed between the two.", "The transition across r²SCAN+rVV10's least direct gap, at a point near k = (0, 0.45, 0.15), is weak: its Kane energy 2|p|²/m is 0.90 eV, as a mean over polarisations (1.3 across c and 0.05 along c). No transition at that point up to 3.0 eV higher has a mean Kane energy of 1 eV. But absorption is strong just above that gap, so the transition across the least direct gap doesn't describe the edge.", "Some polarisation reaches 1 per μm at 2.86 eV, and at 2.96 eV all of them do, a spread of 0.10 eV. By axis, it is first reached at 2.86 eV across c and 2.96 eV along c.", "Up to 10 eV, the mean ε₂, smoothed by 0.1 eV, has 5 peaks, of which the lowest in energy and the most prominent are 4.5 at 3.2 eV, 2.7 at 3.9 eV, 3.5 at 5.2 eV and 2.6 at 7.3 eV.", "Sunlight (AM1.5G) offers 3.9 mA/cm² above the band gap of 2.71 eV, of which a film 500 nm thick on a mirror, with no reflection at its front, absorbs 2.7 by direct transitions. With only the radiative loss of a perfect absorber with that gap, a film's efficiency would be 5.9%."]}, "run_times": {"this_property": ["HSE06 single point with band energies (5 atoms, 108 k-points, bands at 5 k-points): 14 s on 16 vCPUs (AMD EPYC).", "r²SCAN+rVV10 single point with independent-particle optics (5 atoms, 128 k-points, 51 bands, k·p interpolation between the k-points): 19 s on 4 vCPUs (Intel Xeon).", "r²SCAN+rVV10 single point with independent-particle optics (5 atoms, 128 k-points, 1 k-point for the optics, 16 empty bands): 18 s on 4 vCPUs (Intel Xeon).", "Together these used 6.2 vCPU-minutes."]}}